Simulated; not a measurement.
{"material": "amorphous In₆₆Ga₂₄Sn₁₀ oxide", "nominal_atomic_percent": {"Ga": 9.41, "In": 25.88, "O": 60.78, "Sn": 3.92}, "how_its_cells_were_made": "The learned potential PET-MAD-S 1.6 cooled 6 melts of about 100 atoms (starting temperature 3400 to 3900 K) at 76 to 250 K/ps, with its pressure corrected to DFT's, to 45% of their starting temperature, and then to 300 K in a few ps. VASP, in r²SCAN+rVV10 without spin, then relaxed each glass's atoms and volume at 0 K. Springs kept the hot anions from pairing. So fast a quench leaves more disorder than a real glass has, and the composition may really crystallise or unmix.", "cells": 6, "density": {"method": "The volume that VASP's r²SCAN+rVV10 gave after the learned potential's quench.", "known_error": "It was 4% from the measured density (root mean square) in 45 oxide glasses and dense films.", "g_per_cm3": 6.6}, "thermal_conductivity": {"method": "Calculated by the harmonic theory of Allen and Feldman, in r²SCAN+rVV10 without spin, by our plane-wave PAW DFT code. That relaxed each cell's atoms again at its volume, to 0.003 eV/Å, and found its force constants by perturbation theory, at 500 eV and Γ. They were interpolated to 4×4×4 wavevectors, with the long-ranged forces of the Born charges. A mode's diffusivity sums its couplings to the others by the heat flux, and we gave that sum's delta function a Gaussian's standard deviation of 1 meV, which is four spacings of the lower half of the modes. The modes have Bose–Einstein statistics, and the structure is frozen at every temperature. Anharmonicity, the long free paths of sound waves, any electrons' heat and a film's interfaces are left out.", "known_error": "It usually reads low, and it failed its check on films. For about 55 bulk oxide glasses at room temperature, it gave a median 0.8 of the measured value, and 0.65 to 1.1 for eight in ten. About a quarter of those were measured as diffusivities, which we multiplied by our own heat capacities. For 19 oxide and nitride films the median was 0.8 too, but that range was 0.5 to 1.6, and it predicted the changes between one laboratory's films no better than assuming none. In–Zn and In–Ga–Zn oxides read 0.45 to 0.75, and no oxide of Hf or Zr could be checked. Other temperatures are nearly unchecked, and the cold values can be much lower still, as Si₃N₄'s was at 100 K.", "numerical_tests": "In tests on three to fourteen oxide cells each, other k-points, a higher cutoff or HSE06 moved the value at 300 K by under 2%. Twice the atoms moved Al₂O₃'s by 2%, and SiO₂'s by −1 ± 8%. VASP's force constants, with our own sum, agreed within 3% in two cells.", "at_300_k_w_per_m_k": 0.813, "its_standard_error_over_the_cells": 0.02, "by_cell_at_300_k_w_per_m_k": {"1": 0.767, "2": 0.846, "3": 0.846, "4": 0.777, "5": 0.855, "6": 0.788}, "thermal_diffusivity_at_300_k_mm2_per_s": 0.321, "by_temperature_w_per_m_k": {"100 K": 0.454, "150 K": 0.599, "200 K": 0.698, "250 K": 0.766, "300 K": 0.813, "400 K": 0.87, "500 K": 0.9, "600 K": 0.918}}, "minimum_thermal_conductivity": {"method": "Cahill and Pohl's formula, for comparison, with the speeds of sound from Voigt's averages of VASP's r²SCAN+rVV10 elastic constants. For those a learned potential proposed how the ions follow a strain.", "known_error": "For about 75 oxides and nitrides, the value at 300 K was a median 1.0 times the measured one, and 0.7 to 1.6 for eight in ten. Such cells' Young's moduli average about a fifth under the measured ones, so the speeds are probably a tenth low.", "longitudinal_and_transverse_speeds_km_per_s": [5.25, 2.61], "at_300_k_w_per_m_k": 0.95, "at_high_temperature_w_per_m_k": 1.1}, "thermodynamics": {"method": "Our harmonic sums over the same r²SCAN+rVV10 modes of our DFT code, at constant volume.", "known_error": "They weren't checked against measurements. They leave out anharmonicity, expansion, the glass transition and the configurational entropy.", "heat_capacity_j_per_g_k": {"100 K": 0.17, "150 K": 0.248, "200 K": 0.308, "250 K": 0.352, "300 K": 0.384, "400 K": 0.423, "500 K": 0.445, "600 K": 0.458}, "vibrational_entropy_at_300_k_j_per_k_and_mole_of_atoms": 21.4, "zero_point_energy_mev_per_atom": 63.4}, "vibrations": {"method": "Our sums over the same harmonic r²SCAN+rVV10 modes and Allen–Feldman diffusivities of our DFT code, with the cells pooled. A participation ratio is 1 where all atoms share a mode's energy equally.", "known_error": "They weren't checked against measurements. In four cells of various glasses, VASP's wavenumbers agreed within about 5 cm⁻¹ (root mean square). So small a cell describes the lowest band poorly, and overstates a localised mode's participation ratio.", "columns": ["per cent of the modes", "their mean diffusivity in mm²/s", "per cent of the conductivity at 300 K", "their mean participation ratio at Γ", "per cent of the infrared intensity at Γ, by the Born charges of every cell"], "by_wavenumber_per_cm": {"0 to 50": [1.8, 0.832, 5.9, 0.14, 0.3], "50 to 100": [8.8, 0.482, 16.7, 0.27, 1.4], "100 to 150": [11.7, 0.422, 19.2, 0.32, 2.5], "150 to 200": [10.0, 0.391, 14.8, 0.37, 4.8], "200 to 250": [8.8, 0.29, 9.2, 0.38, 6.4], "250 to 300": [7.6, 0.22, 5.8, 0.36, 7.3], "300 to 350": [6.6, 0.221, 4.8, 0.3, 10.5], "350 to 400": [6.2, 0.254, 4.8, 0.26, 11.7], "400 to 450": [6.0, 0.26, 4.5, 0.26, 15.6], "450 to 500": [6.5, 0.257, 4.4, 0.27, 12.3], "500 to 550": [6.3, 0.248, 3.8, 0.26, 9.6], "550 to 600": [5.8, 0.221, 2.8, 0.23, 6.4], "600 to 650": [5.6, 0.179, 2.0, 0.18, 4.6], "650 to 700": [4.5, 0.115, 0.9, 0.12, 3.6], "700 to 750": [2.6, 0.067, 0.3, 0.07, 1.8], "750 to 800": [0.9, 0.018, 0.0, 0.02, 0.9], "800 to 850": [0.2, 0.027, 0.0, 0.03, 0.1], "850 to 900": [0.1, 0.005, 0.0, 0.01, 0.1]}}, "dielectric_response": {"method": "Perturbation theory in r²SCAN+rVV10 by our DFT code, on a shifted 2×2×2 mesh, with the ions' part from the harmonic modes at Γ. One soft mode can dominate that part in a cell, so these are medians over every cell.", "known_error": "These weren't themselves checked against measurements. In 356 oxide cells both constants were a median 2% above those of a method in VASP, whose static constant erred by about 25% against measured oxides. That one was 1.6 to 1.8 times too high for five of nine films with much La or Zr, and only 0.4 to 0.6 of the four highest measured constants, those of Nb₂O₅, SrTa₂O₆, LaLuO₃ and a bismuth borate.", "electronic_dielectric_constant": 4.34, "static_dielectric_constant": 16.5, "mean_born_charges_e": {"Ga": 3.02, "In": 3.27, "O": -2.12, "Sn": 4.03}}, "notes_on_the_results": {"remarks": ["1 of the 6 melts showed Bragg peaks at first, and ended amorphous only when cooled again, faster."]}, "run_times": ["r²SCAN+rVV10 relaxation, perturbation theory with a field and Allen–Feldman sums in our DFT code, 6 runs (97 to 102 atoms): 555 to 943 s each on 16 vCPUs (AMD EPYC, Intel Xeon)."]}